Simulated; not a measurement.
{"formula": "YAuZn4", "space_group": "P-6m2", "property": "Bader charges", "method": {"name": "r²SCAN, with Bader's analysis of the density", "program": "our DFT code", "known_error": "In our tests on over 100 crystals, our DFT code's and VASP's mean charges of an element differed by 0.01 e in the median, and by about 0.3 e at most, in perchlorates, where our DFT code's match a calculation with all the electrons."}, "notes": ["A Bader charge is not an oxidation state: in a salt it's usually smaller, and in an alloy it also counts how the atoms share the space.", "Our own script averages the atoms' charges, and gives any maximum of the density on a bond between two like atoms of a non-metal or metalloid to those atoms.", "Electrons between the atoms, as in an electride, count as an atom's unless the density has a maximum there.", "The values leave out spin–orbit coupling."], "values": {"mean_charges_e": {"Y": 1.71, "Au": -1.23, "Zn": -0.12}, "mean_basin_volumes_Å3": {"Y": 16.5, "Au": 23.0, "Zn": 16.0}}, "structure": {"cell": {"a": 5.27, "c": 4.307}, "sites": [["Y", "1a", 0, 0, 0], ["Au", "1c", "1/3", "2/3", 0], ["Zn", "1e", "2/3", "1/3", 0], ["Zn", "3k", 0.5028, 0.4972, 0.5]], "relaxed_in": "r²SCAN", "starting_structure": "a calculated one, made by putting other elements into a structure from the Materials Project or the Crystallography Open Database and relaxing it with the learned potential PET-OMat"}, "ground_state": {"method": "r²SCAN", "program": "our DFT code", "energy_above_hull_meV_per_atom": 17, "magnetic_order": "none"}, "run_times": {"this_property": ["Our DFT code, r²SCAN single point with Bader charges (6 atoms, 1,200 k-points): 28 s on 4 vCPUs (AMD EPYC)."]}}